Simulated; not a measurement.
{"formula": "BaBiF6", "space_group": "P4_2/mcm", "property": "lattice thermal conductivity", "of": {"temperature_K": 300}, "method": {"name": "harmonic phonons by finite displacements in r²SCAN", "program": "Our DFT code for the forces and phonopy 4.13 for the interpolation, with our own scripts for the force constants and sums", "known_error": "In our tests of r²SCAN, 11 of 136 crystals with a measured structure had an imaginary mode, and in 7 crystals whose lowest mode was at 20i to 73i cm⁻¹, VASP's lay within 9 cm⁻¹ of it."}, "notes": ["The vibrations are calculated without spin–orbit coupling, which can shift them with such heavy atoms.", "The remaining notes are on the crystal's structure and ground state.", "r²SCAN can choose the wrong magnetic order, or give one to a crystal that really has none."], "caution": "Some of these results are doubtful; see the notes after them.", "values": {"conductivity_W_per_m_K": null}, "structure": {"cell": {"a": 5.584, "c": 9.257}, "sites": [["Ba", "2b", 0, 0, 0.25], ["Bi", "2c", 0.5, 0.5, 0], ["F", "4i", 0.2241, 0.2241, 0], ["F", "8o", 0.3021, 0.3021, 0.3449]], "relaxed_in": "r²SCAN", "starting_structure": "a calculated one from the Open Quantum Materials Database"}, "ground_state": {"method": "r²SCAN", "program": "our DFT code", "energy_above_hull_meV_per_atom": 105, "magnetic_order": "ferromagnetic", "kind_of_order_is_decided_in_this_method": false}, "notes_on_the_results": {"notes": ["No conductivity was calculated, since the Boltzmann equation needs every phonon to be real.", "With so small a gap the electrons are smeared by 0.15 eV, as a metal's are, which can put some of them across it.", "There are imaginary modes at 3 of the 6 wavevectors that were calculated. The lowest calculated mode is 36i cm⁻¹ at X. It has 74% of its kinetic energy on F and 26% on Ba. F moves furthest. So the crystal would distort at 0 K, unless zero-point motion prevents it. Heat can make such a structure stable, which harmonic phonons can't show.", "The remaining notes are on the crystal's structure and ground state.", "Learned potentials relaxed some other structures of this formula and put them higher, and DFT didn't calculate them, so one may still be lower.", "The magnetic order is undecided, since a rougher run with opposed spins, which are slight within the atomic spheres, ended near or below parallel spins and wasn't followed up.", "In r²SCAN, a gap as narrow as this crystal's is often half the real one, or less.", "By the formula's charges, its Bi has a partly filled s shell, so in the real crystal those ions may split into two valences, and have no moments. In our tests the lowest forms of BaBiO₃, SrBiO₃ and BiO₂ had two Bi sites and no moments."]}, "run_times": {"this_property": ["Our DFT code, r²SCAN single point (16 atoms, 128 k-points, spin-polarised): 32 s on 4 vCPUs (AMD EPYC).", "Our DFT code, r²SCAN single point, 77 runs (spin-polarised): from 23 s (16 atoms, 128 k-points) to 5.2 min (32 atoms, 256 k-points) on 16 vCPUs, summing to 2.5 h.", "phonopy, phonon spectrum and thermal properties from given force constants (16 atoms): 2 s on 4 vCPUs (AMD EPYC).", "phonopy, phonon density of states from given force constants (16 atoms): 1 s on 4 vCPUs (AMD EPYC).", "Together these used 40 vCPU-hours."]}}